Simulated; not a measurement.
{"formula": "Ba3Cu3Zn8", "space_group": "Immm", "property": "relaxed structure and formation energy", "method": {"name": "r²SCAN", "program": "dft", "known_error": "On alloys and other crystals with few anions or none in our tests, it missed measured formation enthalpies by 0.05 eV per atom and volumes by 1.5% on average. Its competing phases and elements may have used any of our builds. Put on one zero, their energies agreed within 0.13 meV per atom in nine of ten, but about one magnetic run in fifty ended in another state."}, "notes": ["The hull is built from a list of measured and predicted phases of these elements, in the same method. Most of those were relaxed by a learned potential and then loosely by DFT, which in a few left the potential's cell as it was.", "In our tests the cohesive energies of 22 transition metals missed by 0.4 eV per atom on average, and a compound carries its elements' errors in proportion.", "The states at the Fermi level are averaged over about 0.1 eV.", "A label such as Ba1 counts that element's sites, in the structure's order.", "The formation energy is relative to bcc Ba, fcc Cu and hcp Zn.", "Our list of phases has no other structure of this formula, so none was compared."], "caution": "Some of these results are doubtful; see the notes after them.", "structure": {"cell": {"a": 4.374, "b": 11.34, "c": 12.356}, "sites": [["Ba", "2a", 0, 0, 0], ["Ba", "4i", 0, 0, 0.316], ["Cu", "2d", 0.5, 0, 0.5], ["Cu", "4h", 0, 0.2534, 0.5], ["Zn", "8l", 0, 0.288, 0.1], ["Zn", "8l", 0, 0.2993, 0.3067]], "relaxed_in": "r²SCAN", "before_relaxation": {"source": "a guess, made by putting other elements into a known structure and scaling its cell", "space_group": "Immm", "cell": {"a": 4.509, "b": 9.701, "c": 13.821}, "sites": [["Ba", "2a", 0, 0, 0], ["Ba", "4i", 0, 0, 0.309], ["Cu", "2d", 0.5, 0, 0.5], ["Cu", "4h", 0, 0.2153, 0.5], ["Zn", "8l", 0, 0.2757, 0.1338], ["Zn", "8l", 0, 0.3625, 0.3259]]}}, "values": {"formation_energy_eV_per_atom": -0.134, "energy_above_hull_meV_per_atom": 72, "cohesive_energy_eV_per_atom": 2.25, "band_gap_eV": 0.0, "states_at_fermi_level_per_eV_per_atom": 0.51, "unenhanced_sommerfeld_coefficient_mJ_per_K2_per_mol_of_atoms": 1.2, "density_g_per_cm3": 6.1, "volume_Å3_per_atom": 21.89, "magnetic_order": "none", "dimensions_of_bonding": 3, "is_polar": false, "nearest_neighbours_Å": {"Cu–Zn": 2.44, "Zn–Zn": 2.47, "Ba–Cu": 3.15, "Ba–Zn": 3.4}, "neighbours": {"Ba1": "12 Zn (4 at 3.49 and 8 at 3.96 Å), 4 Cu at 3.55 Å and 4 Ba (2 at 3.90 and 2 at 4.37 Å)", "Ba2": "4 Cu (2 at 3.15 and 2 at 3.66 Å), 10 Zn (2 at 3.40, 4 at 3.41 and 4 at 3.50 Å) and 1 Ba at 3.90 Å", "Cu1": "4 Zn at 2.70 Å and 4 Ba at 3.15 Å", "Cu2": "6 Zn (2 at 2.44 and 4 at 2.56 Å), 4 Ba (2 at 3.55 and 2 at 3.66 Å) and 2 Cu at 3.61 Å", "Zn1": "4 Zn (1 at 2.47, 1 at 2.56 and 2 at 2.66 Å), 3 Cu (2 at 2.56 and 1 at 2.70 Å) and 3 Ba (2 at 3.41 and 1 at 3.49 Å)", "Zn2": "1 Cu at 2.44 Å, 5 Zn (1 at 2.56, 2 at 2.66 and 2 at 2.83 Å) and 5 Ba (1 at 3.40, 2 at 3.50 and 2 at 3.96 Å)"}, "lowest_mixture_of_other_formulas": [{"formula": "BaCuZn2", "space_group": "P2_1/m", "share_of_atoms": 0.571, "formation_energy_eV_per_atom": -0.194, "structure_is_from": "Alexandria"}, {"formula": "BaZn5", "space_group": "Cmcm", "share_of_atoms": 0.214, "formation_energy_eV_per_atom": -0.26, "structure_is_from": "the Materials Project"}, {"formula": "BaCu2Zn3", "space_group": "Cmcm", "share_of_atoms": 0.214, "formation_energy_eV_per_atom": -0.19, "structure_is_from": "Alexandria"}], "energy_above_that_mixture_meV_per_atom": 72}, "notes_on_the_results": {"notes": ["DFT reaches this structure both by itself and after a learned potential has taken the relaxation's first steps. No distortion of lower symmetry was looked for, except any that an order of spins or orbitals brings, so the crystal may be unstable against one.", "The crystal's relaxation moved far from the starting structure.", "No lower state came from starting with parallel spins."]}, "run_times": {"relaxation_and_ground_state": ["The learned potential PET-MAD, first guess at the structure, which DFT may not use (14 atoms): 18 s on 4 vCPUs (Intel Xeon).", "r²SCAN single point, 3 runs (14 atoms): from 20 s (135 k-points, light settings) to 45 s (45 k-points, spin-polarised) on 4 vCPUs, summing to 1.8 min.", "r²SCAN single point, 3 runs (14 atoms): from 13 s (288 k-points) to 26 s (135 k-points, spin-polarised, light settings) on 16 vCPUs, summing to 53 s.", "r²SCAN relaxation, 2 runs (14 atoms): 23 s (288 k-points, 5 steps) and 29 s (135 k-points, 7 steps) on 16 vCPUs.", "r²SCAN relaxation, 2 runs (14 atoms, 48 k-points): 17 s (3 steps) and 52 s (9 steps) on 4 vCPUs.", "r²SCAN single point with band energies (14 atoms, 160 k-points, bands at 135 k-points): 20 s on 16 vCPUs (AMD EPYC).", "Together these used 46 vCPU-minutes."]}}